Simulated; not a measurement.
{"formula": "K4Nb2O7", "space_group": "C2/m", "property": "refractive index and optical absorption", "method": {"name": "r²SCAN by independent particles, moved to HSE06's gap, without excitons, local fields, phonons or spin–orbit coupling", "program": "dft", "known_error": "In our tests on 54 crystals with direct gaps over 1.2 eV, it missed the refractive index measured below the gap by 3% on average, while Abbe numbers were about a quarter too high, and absorption near the edge was often only half the measured."}, "notes": ["The onsets share the error of HSE06's gap. In our tests on 35 oxides of early transition metals to which it gave over 4 eV, HSE06's gap was always wider than the measured one, mostly an edge of absorption, by 1.0 eV on average.", "The remaining notes are on the crystal's structure and ground state.", "In a wide-gap oxide of Ti, V, Nb, Ta, Mo or W, the gap in r²SCAN is typically 0 to 15% below the measured edge of absorption, by our tests."], "structure": {"cell": {"a": 10.902, "b": 6.399, "c": 7.361, "beta": 99.61}, "sites": [["K", "2a", 0, 0, 0], ["K", "2c", 0, 0, 0.5], ["K", "4i", 0.3145, 0, 0.3121], ["Nb", "4i", 0.3579, 0, 0.8], ["O", "2b", 0, 0.5, 0], ["O", "4i", 0.206, 0, 0.8724], ["O", "8j", 0.1256, 0.2691, 0.3379]], "relaxed_in": "r²SCAN", "starting_structure": "a calculated one, made by putting other elements into a structure from the Materials Project or the Crystallography Open Database and relaxing it with the learned potential PET-OMat"}, "values": {"refractive_index_at_long_wavelengths": 1.7, "electronic_permittivity": 2.89, "refractive_index_at_589_nm": 1.73, "refractive_index_at_589_nm_by_polarisation": {"at 39° from c": 1.67, "along b": 1.75, "at 30° from a": 1.76}, "birefringence_at_long_wavelengths": 0.087, "birefringence_at_589_nm": 0.092, "abbe_number": 38, "onset_of_direct_absorption_at_1_per_μm_eV": 5.95, "onset_above_band_gap_eV": 0.43, "onset_of_direct_absorption_at_10_per_μm_eV": 6.19, "direct_absorption_at_589_nm_per_μm": 0, "efficiency_of_an_ideal_solar_cell_0.5_μm_thick_by_direct_absorption_percent": 0.0}, "ground_state": {"method": "r²SCAN", "program": "dft", "energy_above_hull_meV_per_atom": 53, "magnetic_order": "none"}, "notes_on_the_results": {"notes": ["Every transition is moved up by 0.92 eV, which makes the least direct gap 5.53 eV, as in HSE06. That is also its band gap.", "The transition across r²SCAN's least direct gap, at Γ, is weak: its Kane energy 2|p|²/m is 0.19 eV, as a mean over polarisations. The first transition at that point whose mean Kane energy is 1 eV or more lies 0.91 eV higher.", "Direct absorption that is under 1 per μm, but can still matter in a thick piece, begins at the least direct gap of 5.53 eV.", "Some polarisation reaches 1 per μm at 5.75 eV, and at 6.13 eV all of them do, a spread of 0.38 eV. The first polarisation lies along b and the last at 34° from a, 90° apart.", "Up to 13 eV, the mean ε₂, smoothed by 0.1 eV, has peaks of 4.0 at 7.2 eV, 3.9 at 8.7 eV, 3.9 at 9.4 eV and 3.5 at 10.3 eV."]}, "run_times": {"this_property": ["HSE06 single point with band energies (13 atoms, 3×3×3 k-mesh, bands at 5 k-points): 11 s on 16 vCPUs (AMD EPYC).", "r²SCAN single point with independent-particle optics (13 atoms, 72 k-points, 36-point k-mesh for the optics, 112 bands, k·p interpolation between the k-points): 69 s on 4 vCPUs (Intel Xeon).", "r²SCAN single point with independent-particle optics (13 atoms, 72 k-points, 1 k-point for the optics, 40 empty bands): 40 s on 4 vCPUs (Intel Xeon).", "Together these used 10 vCPU-minutes."]}}